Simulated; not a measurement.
{"formula": "CsKPo", "space_group": "P4/nmm", "property": "refractive index and optical absorption", "method": {"name": "r²SCAN+rVV10 by independent particles, moved to HSE06's gap, without excitons, local fields, phonons or spin–orbit coupling", "program": "dft", "known_error": "In our tests on 54 crystals with direct gaps over 1.2 eV, it missed the refractive index measured below the gap by 3% on average, while Abbe numbers were about a quarter too high, and absorption near the edge was often only half the measured."}, "notes": ["If p, d or f levels of Po form a band edge, spin–orbit coupling mixes them, which can brighten a weak or forbidden transition, though not one that parity forbids, and can shrink the spread between polarisations.", "The onsets share the error of HSE06's gap. We have no test against measurement on compounds of Po or At, and in our tests on 56 of Tl, Pb or Bi, HSE06 without spin–orbit coupling missed the measured gap by 0.5 eV on average, and was usually too wide.", "The remaining notes are on the crystal's structure and ground state.", "Nearly all the compounds of Po from which the hull is built are copies of like elements' compounds, so a missing competing phase is likelier than usual.", "Without spin–orbit coupling, the gap in r²SCAN+rVV10 of a compound of Pb, Bi or Po can be far wider than the real one, as it is in PbTe and Bi₂Te₃.", "With spin–orbit coupling a gap in r²SCAN+rVV10 is usually too narrow, so it needn't be nearer the real one than the gap without."], "caution": "Some of these results are doubtful; see the notes after them.", "values": {"refractive_index_at_long_wavelengths": 2.08, "electronic_permittivity": 4.31, "refractive_index_at_589_nm": 2.29, "refractive_index_at_589_nm_by_polarisation": {"across c": 2.27, "along c": 2.32}, "birefringence_at_long_wavelengths": 0.045, "birefringence_at_589_nm": 0.051, "abbe_number": null, "onset_of_direct_absorption_at_1_per_μm_eV": 2.36, "onset_above_band_gap_eV": 0.15, "onset_of_direct_absorption_at_10_per_μm_eV": 3.25, "direct_absorption_at_589_nm_per_μm": 0, "efficiency_of_an_ideal_solar_cell_0.5_μm_thick_by_direct_absorption_percent": 14.0}, "structure": {"origin_choice": 2, "cell": {"a": 5.623, "c": 9.317}, "sites": [["Cs", "2c", 0.25, 0.25, 0.3553], ["K", "2a", 0.75, 0.25, 0], ["Po", "2c", 0.25, 0.25, 0.7693]], "relaxed_in": "r²SCAN+rVV10", "starting_structure": "a guess, made by putting other elements into another crystal's structure, with its cell estimated from like compounds, by learned potentials and a fit to DFT's volumes"}, "ground_state": {"method": "r²SCAN+rVV10", "program": "dft", "energy_above_hull_meV_per_atom": 22, "magnetic_order": "none"}, "notes_on_the_results": {"notes": ["Every transition is moved up by 0.29 eV, which makes the least direct gap 2.20 eV, as in HSE06. That is also its band gap.", "The transition across r²SCAN+rVV10's least direct gap, at Γ, is forbidden or nearly so: its Kane energy 2|p|²/m is under 0.01 eV. The first transition at that point whose mean Kane energy is 1 eV or more lies 0.12 eV higher.", "Some polarisation reaches 1 per μm at 2.34 eV, and at 2.53 eV all of them do, a spread of 0.19 eV. By axis, it is first reached at 2.34 eV across c and 2.53 eV along c.", "Up to 9 eV, the mean ε₂, smoothed by 0.1 eV, has peaks of 8.5 at 4.2 eV and 2.2 at 7.3 eV.", "The mean index rises by 0.2425 from 656 to 486 nm, for an Abbe number of 5.3, which doesn't count, since the crystal absorbs at or near those wavelengths.", "Sunlight (AM1.5G) offers 10.5 mA/cm² above the band gap of 2.20 eV, of which a film 500 nm thick on a mirror, with no reflection at its front, absorbs 8.0. With only the radiative loss of a perfect absorber with that gap, a film's efficiency would be 14.0%.", "Spin–orbit coupling, which is left out, narrows the least direct gap by 0.66 eV, and may move the onsets by as much. The absorption at 589 nm could then be much stronger. A solar cell's efficiency could be far from this one.", "The remaining notes are on the crystal's structure and ground state.", "The crystal lies 22 meV per atom above another structure of this formula, one built by analogy with a form of CsKTe, in space group Pnma."]}, "run_times": {"this_property": ["HSE06 single point (6 atoms, 32 k-points): 13 s on 16 vCPUs (Intel Xeon).", "r²SCAN+rVV10 single point with independent-particle optics, 2 runs (6 atoms, 75 k-points): 26 s (1 k-point for the optics, 16 empty bands) and 2.4 min (49 empty bands, k·p interpolation between the k-points) on 4 vCPUs (Intel Xeon).", "Together these used 15 vCPU-minutes."]}}